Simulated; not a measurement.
{"formula": "Sc2Mn3RhSi4", "space_group": "P-4m2", "property": "Bader charges", "method": {"name": "r²SCAN, with Bader's analysis of the density", "program": "our DFT code", "known_error": "In our tests on over 100 crystals, our DFT code's and VASP's mean charges of an element differed by 0.01 e in the median, and by about 0.3 e at most, in perchlorates, where our DFT code's match a calculation with all the electrons."}, "notes": ["Sites are numbered by element in the order of the structure's list, and are given only where an element's atoms differ by 0.05 e or more.", "A Bader charge is not an oxidation state: in a salt it's usually smaller, and in an alloy it also counts how the atoms share the space.", "Our own script averages the atoms' charges, and gives any maximum of the density on a bond between two like atoms of a non-metal or metalloid to those atoms.", "Electrons between the atoms, as in an electride, count as an atom's unless the density has a maximum there.", "The remaining notes are on the crystal's structure and ground state.", "r²SCAN can give a metal moments that are too large, or that the real one lacks, and can choose the wrong order."], "structure": {"cell": {"a": 3.804, "c": 10.345}, "sites": [["Sc", "2g", 0, 0.5, 0.2462], ["Mn", "1a", 0, 0, 0], ["Mn", "1b", 0.5, 0.5, 0], ["Mn", "1c", 0.5, 0.5, 0.5], ["Rh", "1d", 0, 0, 0.5], ["Si", "2g", 0, 0.5, 0.6392], ["Si", "2g", 0, 0.5, 0.8649]], "relaxed_in": "r²SCAN", "starting_structure": "a calculated one, made by putting other elements into a structure from the Materials Project or the Crystallography Open Database and relaxing it with the learned potential PET-OMat"}, "values": {"mean_charges_e": {"Sc": 1.61, "Mn": 0.22, "Rh": -1.22, "Si": -0.66}, "charges_of_unlike_sites_e": {"Mn1": 0.12, "Mn2": 0.09, "Mn3": 0.45, "Si1": -0.46, "Si2": -0.87}, "mean_basin_volumes_Å3": {"Sc": 11.2, "Mn": 12.6, "Rh": 19.4, "Si": 17.5}}, "ground_state": {"method": "r²SCAN", "program": "our DFT code", "energy_above_hull_meV_per_atom": 25, "magnetic_order": "ferrimagnetic"}, "run_times": {"this_property": ["Our DFT code, r²SCAN single point with Bader charges (10 atoms, 800 k-points, spin-polarised): 56 s on 16 vCPUs (AMD EPYC)."]}}